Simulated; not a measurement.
{"formula": "BaCu2Si", "space_group": "Cmcm", "property": "band gap", "method": {"name": "HSE06, without phonons or spin–orbit coupling", "program": "dft", "known_error": "In our tests HSE06 closed several narrow gaps, of up to 0.3 eV, and an optical one of 0.75 eV. A zero can also be false where the real crystal has a lower symmetry."}, "structure": {"cell": {"a": 4.024, "b": 12.131, "c": 6.907}, "sites": [["Ba", "4c", 0, 0.0409, 0.25], ["Cu", "8f", 0, 0.3022, 0.0692], ["Si", "4c", 0, 0.7657, 0.25]], "relaxed_in": "r²SCAN", "starting_structure": "a calculated one from the Alexandria database"}, "values": {"band_gap_eV": 0.0}, "ground_state": {"method": "r²SCAN", "program": "dft", "energy_above_hull_meV_per_atom": 51, "band_gap_eV": 0.0, "magnetic_order": "none"}, "notes_on_the_results": {"notes": ["The remaining notes are on the crystal's structure and ground state.", "The crystal lies 51 meV per atom above another structure of this formula, one from Alexandria in space group P6_3/mmc."]}, "run_times": {"this_property": ["HSE06 single point with band energies (8 atoms, 96 k-points, bands at 7 k-points): 35 s on 16 vCPUs (Intel Xeon)."]}}